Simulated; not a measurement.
{"molecule": "AlCl2(iPr-amd)", "what": "The cross section and rate for the ionisation of dichloro(N,N'-diisopropylacetamidinato)aluminium by electrons, with its polarisability, in the gas", "formula": "C8H17AlCl2N2", "ligands": {"iPr-amd": "N,N'-diisopropylacetamidinato"}, "about": "Each species is calculated as one molecule in vacuum, in its lowest form found. Molecules are chosen to fill series, and some have never been made.", "series": ["The ions of MCl2(iPr-amd), in the gas", "The ions of AlCl2X, in the gas"], "method": {"structure": "The lowest form found of the neutral, a singlet, from starts that the learned potential OrbMol-v2 proposed. It was relaxed in ωB97X-D3(BJ), in PySCF.", "cross_section": "The binary-encounter-Bethe (BEB) model of Kim and Rudd (Phys. Rev. A 50, 3954), a formula with no fitted constant, on the binding and kinetic energies of Hartree–Fock orbitals from PySCF 2.15.1. Those are in def2-TZVP. The level with the largest share (99%) of the orbital that ωB97X-D3(BJ)'s ion lacks is moved to ωB97M-V's vertical ionisation energy, as is any that lies above that, and the others keep Hartree–Fock's energies, which are often too deep. The rates depend strongly on those levels, so they're rougher than the peak. It's the total over all the ions that a collision gives, but leaves out excitation followed by autoionisation. Orbitals of like energies are listed together. Atoms beyond Ne have that basis uncontracted, and SBKJC core potentials, after Huo and Kim (Chem. Phys. Lett. 319, 576). Ionisation from those cores is left out.", "on_G₀W₀'s_levels": "The same sum, on ωB97X-D3(BJ)'s orbitals in that basis, with their binding energies from PySCF's G₀W₀ (density-fitted, by analytic continuation), and with no level moved. Each estimates a band of the photoelectron spectrum, without spin–orbit coupling, though beyond about 20 eV a real band often breaks up into satellites. Levels that DFT puts deeper than 40 eV only keep DFT's energies, and are marked so. A level's make-up is Löwdin's, in the free atoms' orbitals.", "dipole_and_polarisability": "ωB97M-V without its VV10 term, in PySCF, with all electrons in x2c-TZVPPall and diffuse functions. The polarisability is the electronic part alone, from the dipole in small static fields."}, "checks_against_measurements": ["On 13 measured peak cross sections of main-group molecules (etchants, CO2 and halides of Si, Ga, Ge and Sn), BEB on Hartree–Fock's levels is off by a mean of 1.54 Å² (20.6%), and it misses the limits that were set beforehand (20% in values, 50% in their differences, and 85% of those with the right sign). Its mean signed error is -9.8%, and its largest is 3.71 Å². Its differences between related molecules are 38% off, and 10 of the 11 that are clearly not zero have the right sign. On those 13, BEB on G₀W₀'s levels is off by 22.7%, and misses the limits too. On 7 more (alcohols, oxides of nitrogen and C2H2), which are too few to judge, the two are off by 12.5% and 20.6%, or 16.1% and 19.5% with a rough value for SiMe4.", "The rates, and the cross sections away from the peak, aren't checked.", "On 240 measured photoelectron bands up to 20 eV, of 50 small closed-shell molecules with no metal (matched in order), G₀W₀ is off by a mean of 0.24 eV (1.6%) and at most 1.0 eV, which passes the limit of 3% that was set beforehand. On 58 measured first bands of closed shells, many with heavy atoms, G₀W₀ is off by a mean of 0.15 eV (1.3%) and at most 0.5 eV, which passes the limit of 3% that was set beforehand. Radicals' aren't checked.", "On 16 measured polarisabilities (of hydrides, halides, three metallocenes and OsO4), ωB97M-V is off by a mean of 0.31 Å³ (3.6%), which passes the limit of 6% that was set beforehand, as do its trends. It had no case like this one, so this counts as unchecked."], "vertical_ionisation_energy_eV": {"ωB97M-V": 8.4, "PBE0-D3(BJ)": 8.2, "r²SCAN-D4": 8.08, "B2GP-PLYP-D3(BJ)": 8.44}, "Hartree–Fock_orbitals_[binding_eV,kinetic_eV,electrons]": [[9.6, 46.1, 2, "moved to the ionisation energy"], [11.4, 24.2, 2], [11.8, 23.8, 2], [11.8, 27.7, 4], [12.7, 30.7, 4], [13.1, 32.1, 2], [13.3, 27.6, 2], [13.8, 30.9, 4], [13.8, 38.9, 2], [14.3, 30.5, 2], [14.6, 33.2, 2], [14.9, 28.8, 6], [15.1, 25.5, 2], [15.8, 29.6, 4], [16.6, 28.3, 4], [17.0, 28.2, 2], [17.6, 27.7, 2], [18.7, 32.1, 2], [19.2, 31.6, 2], [20.4, 36.2, 2], [21.6, 38.5, 2], [23.4, 39.7, 2], [25.6, 35.0, 4], [27.7, 41.9, 2], [27.8, 36.4, 2], [28.5, 14.4, 4], [29.5, 37.7, 2], [32.5, 47.6, 2], [35.7, 48.0, 2], [306.4, 435.9, 16], [423.4, 601.8, 4]], "BEB_cross_section_Å²": {"10 eV": 0.256, "12 eV": 0.679, "15 eV": 3.2, "20 eV": 10.1, "30 eV": 20.5, "50 eV": 29.5, "70 eV": 31.5, "100 eV": 30.8, "200 eV": 24.4, "500 eV": 14.3, "1000 eV": 8.64}, "its_peak": {"eV": 76, "Å²": 31.6}, "BEB_rate_coefficient_for_Maxwellian_electrons_m³_per_s": {"kT = 2 eV": {"value": 5.8e-16, "with_the_methods'_highest_and_lowest_ionisation_energies": [5.7e-16, 6.5e-16]}, "kT = 3 eV": {"value": 5e-15, "with_the_methods'_highest_and_lowest_ionisation_energies": [5e-15, 5.3e-15]}, "kT = 5 eV": {"value": 3.6e-14, "with_the_methods'_highest_and_lowest_ionisation_energies": [3.6e-14, 3.7e-14]}, "kT = 10 eV": {"value": 2e-13, "with_the_methods'_highest_and_lowest_ionisation_energies": [2e-13, 2e-13]}}, "on_G₀W₀'s_levels": {"G₀W₀_levels_[binding_eV,kinetic_eV,electrons,make-up]": [[8.7, 48.1, 2, "81% N 2p"], [10.8, 24.4, 2, "96% Cl 3p"], [11.1, 30.2, 4, "68% Cl 3p"], [11.2, 23.3, 2, "96% Cl 3p"], [11.9, 30.2, 4, "44% Cl 3p, 26% C 2p"], [12.1, 31.7, 2, "36% C 2p, 20% Cl 3p"], [12.5, 28.5, 2, "42% Cl 3p, 37% C 2p"], [12.8, 39.3, 2, "48% C 2p, 28% N 2p"], [12.9, 31.7, 4, "54% C 2p, 30% H 1s"], [13.4, 33.0, 4, "44% C 2p, 29% H 1s"], [14.0, 29.3, 6, "55% C 2p, 34% H 1s"], [14.1, 24.7, 2, "43% Cl 3p, 23% C 2p"], [14.7, 30.3, 4, "63% C 2p, 24% H 1s"], [15.4, 29.0, 4, "62% C 2p, 28% H 1s"], [15.9, 28.5, 4, "61% C 2p, 20% H 1s"], [17.0, 32.5, 2, "56% C 2p"], [17.4, 31.6, 2, "53% C 2p, 26% N 2p"], [18.2, 36.1, 2, "37% C 2p, 20% N 2p"], [19.3, 39.7, 2, "29% C 2p, 28% H 1s"], [20.8, 40.7, 2, "29% C 2s, 23% N 2p"], [22.7, 35.9, 4, "48% C 2s, 32% H 1s"], [24.0, 14.6, 4, "84% Cl 3s"], [24.1, 43.5, 2, "39% C 2s, 22% C 2p"], [24.3, 36.8, 2, "42% C 2s, 25% H 1s"], [25.5, 38.8, 2, "58% C 2s"], [27.5, 47.9, 2, "37% N 2s, 27% C 2s"], [30.1, 48.6, 2, "40% N 2s, 31% C 2s"], [280.4, 435.5, 16, "99% C 1s", "DFT's"], [392.2, 601.3, 4, "100% N 1s", "DFT's"]], "BEB_cross_section_Å²": {"10 eV": 0.185, "12 eV": 0.938, "15 eV": 4.62, "20 eV": 12.8, "30 eV": 24.5, "50 eV": 33.9, "70 eV": 35.7, "100 eV": 34.6, "200 eV": 27.1, "500 eV": 15.7, "1000 eV": 9.48}, "its_peak": {"eV": 72, "Å²": 35.7}, "BEB_rate_coefficient_for_Maxwellian_electrons_m³_per_s": {"kT = 2 eV": 7.4e-16, "kT = 3 eV": 6.5e-15, "kT = 5 eV": 4.5e-14, "kT = 10 eV": 2.4e-13}, "agreement": "Its first level, at 8.69 eV, is 4% above ωB97M-V's vertical ionisation energy. Its peak is 13% above that on Hartree–Fock's levels, and its rate at kT = 3 eV is 29% above theirs."}, "in_ωB97M-V": {"dipole_moment_D": 6.4, "mean_polarisability_Å³": 24.1}, "atoms_in_ωB97X-D3(BJ)_Å": "Al 0.000 0.000 0.000; Cl 0.148 1.436 -1.538; Cl 0.361 0.733 1.946; C 2.235 -3.116 0.978; C 1.964 -2.467 -0.382; C 3.081 -1.506 -0.782; N 0.719 -1.716 -0.359; C -0.516 -2.213 -0.403; C -0.871 -3.650 -0.645; N -1.409 -1.249 -0.186; C -2.853 -1.374 -0.294; C -3.493 -0.383 0.676; C -3.309 -1.128 -1.735; H 3.186 -3.672 0.966; H 2.291 -2.342 1.759; H 1.432 -3.818 1.253; H 1.896 -3.257 -1.152; H 4.048 -2.029 -0.841; H 2.869 -1.044 -1.758; H 3.174 -0.700 -0.034; H -1.632 -3.726 -1.433; H 0.007 -4.240 -0.934; H -1.297 -4.079 0.275; H -3.150 -2.395 0.007; H -3.205 0.647 0.408; H -3.158 -0.571 1.707; H -4.591 -0.451 0.641; H -2.850 -1.849 -2.429; H -4.404 -1.215 -1.823; H -3.010 -0.118 -2.055", "run_times": ["ωB97X-D3(BJ) relaxations of a neutral species, with its vibrations, and its single points in four functionals and with spin–orbit coupling, and its ions at that structure, its Hartree–Fock orbitals and its dipole in small fields, in PySCF (30 atoms): 2,350 s on 16 vCPUs (AMD EPYC).", "ωB97X-D3(BJ) single points of a neutral and its cation, with the neutral's Hartree–Fock orbitals and G0W0 levels, in PySCF (30 atoms): 616 s on 16 vCPUs (AMD EPYC)."]}